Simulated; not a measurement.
{"formula": "Cu2ZnGeS4", "space_group": "I-4", "property": "point defect", "of": {"defect": "Al on Zn's site"}, "method": {"name": "DD-RSH-CAM supercell at one k-point, with the atoms held where r²SCAN left them after a search in PBEsol, and corrected for its size", "program": "VASP 6.6.1, with our DFT code for the band gap and the permittivities, and pydefect 0.10.1 for the correction", "known_error": "Seventeen donors' levels were 0.19 eV from measured ones on average, but the six deeper than 0.1 eV were 0.4 off and the worst 1.7."}, "notes": ["Charges from +1 to −1 were calculated, in a supercell of 48 atoms whose images lie 9.9 Å apart. There, at one mean-value k-point, away from Γ, VASP relaxed eight defect structures with PBEsol, and then, with r²SCAN, the best at each charge that the defect held. A relaxation stops, often at its first step in the second functional, once it is predicted to gain under 4 meV more in the first or 8 meV in the second, and that gain is counted. One that runs out of steps may have up to 50 meV left. The size correction (after Kumagai and Oba) uses a static permittivity of 10.3 to 10.7 by axis.", "Only the nearest neighbours are listed, so longer bonds may be left out.", "The remaining notes are on the crystal's structure and ground state.", "r²SCAN puts Cu's and Ag's filled d levels too high, so such a compound's gap is typically 0.6 to 1.1 eV too narrow, and can close."], "caution": "Some of these results are doubtful; see the notes after them.", "values": {"host_band_gap_eV": 2.42, "stable_charges": null, "transition_levels": [{"charges": "+1/-1", "above_valence_band_eV": null, "below_conduction_band_eV": null}]}, "structure": {"cell": {"a": 5.308, "c": 10.526}, "sites": [["Cu", "2a", 0, 0, 0], ["Cu", "2c", 0, 0.5, 0.25], ["Zn", "2b", 0, 0, 0.5], ["Ge", "2d", 0, 0.5, 0.75], ["S", "8g", 0.2423, 0.2501, 0.8729]], "relaxed_in": "r²SCAN", "starting_structure": "a calculated one from the Materials Cloud three-dimensional crystals database, as copied in the data set Massive Atomic Diversity"}, "ground_state": {"method": "r²SCAN", "program": "our DFT code", "energy_above_hull_meV_per_atom": 0, "magnetic_order": "none"}, "notes_on_the_results": {"notes": ["VASP then ran DD-RSH-CAM on two of the defect's structures and on the perfect cell, with the atoms held. Those are the states that were stable in r²SCAN or might become so, and the hybrid hasn't tested any other charge. The valence-band top is the perfect cell's highest level, moved by r²SCAN's step from its k-point to the true top, and the gap of 2.4 eV is DD-RSH-CAM's by our DFT code. DD-RSH-CAM's share of exact exchange falls from 100% at short range to 12% at long range, which is the inverse of the crystal's electronic permittivity, and is half way between at 0.4 Å. In our tests DD-RSH-CAM gives Cu₂O its measured gap, but makes those of CuCl, CuBr and CuI 0.5 to 0.8 eV too wide.", "The study in r²SCAN has these doubts. At a charge of −1, but for the move of the conduction-band bottom to HSE06's, electrons are bound hardly more deeply than in the perfect crystal, if at all, and may lie on the host. So that charge isn't counted. Whether a charge more negative than 0 is stable isn't known, since that turns on an energy that this method can't give. The hybrid ran only on its structures, so a level beside a charge of −1 isn't settled here either.", "As the Fermi level rises through the gap, the defect's charge seems to go from +1 to −1. (+1/−1) isn't settled: at a charge of 0, the search for a trapped electron found only one that has at most a quarter of its orbital on any one atom, and whose depth this method can't give. Whatever that state's energy, the charges +1 and −1 cross 2.36 eV above the valence-band top and 0.07 eV below the conduction-band bottom, so the donor level is at least that deep. The charge of −1 may not be stable at all, since the state at a charge of 0 may lie lower.", "Counting from the valence-band top, the study from r²SCAN's energies, in HSE06's gap of 1.9 eV, has (+1/−1) unsettled at 1.73 eV. Not all of that study's levels are settled.", "At a charge of +1, it has 4 S at 2.27 Å, where Zn had 4 S at 2.33 Å. At a charge of −1, it has 4 S at 2.15 to 2.29 Å, where Zn had 4 S at 2.33 Å.", "At a charge of −1, DD-RSH-CAM leaves a force of 0.7 eV/Å, net of any in the perfect cell, on an atom, so that state might gain up to some tenths of an eV by relaxing."]}, "run_times": {"this_property": ["Our DFT code, r²SCAN DFPT permittivity and Born charges with their ground state (8 atoms, 144 k-points, 9×9×9 k-mesh for the density and further k-points of its own for the field's response): 36 s on 16 vCPUs (AMD EPYC).", "Our DFT code, RPA@r²SCAN dielectric matrix at one q-point with its ground state (8 atoms, 4 k-points, 1,331 empty bands, 150 eV screening cutoff): 18 s on 16 vCPUs (AMD EPYC).", "Our DFT code, DD-RSH-CAM single point (8 atoms, 5×5×5 k-mesh): 50 s on 16 vCPUs (AMD EPYC).", "Our DFT code, DD-RSH-CAM's screened stand-in single point with band energies (8 atoms, 5×5×5 k-mesh, bands at 1 k-point): 72 s on 16 vCPUs (AMD EPYC).", "Our DFT code, r²SCAN single point (8 atoms, 75 k-points): 6 s on 4 vCPUs (AMD EPYC).", "Our DFT code, HSE06 single point with band energies (8 atoms, 5×5×5 k-mesh, bands at 1 k-point): 59 s on 16 vCPUs (AMD EPYC).", "Our DFT code, r²SCAN single point with band energies (8 atoms, 128 k-points, bands at 4 k-points): 8 s on 4 vCPUs (AMD EPYC).", "Our DFT code, r²SCAN DFPT Γ-point phonons, permittivity and Born charges with their ground state (8 atoms, 144 k-points, 9×9×9 k-mesh for the density and further k-points of its own for the field's response): 57 s on 16 vCPUs (AMD EPYC).", "pydefect, finite-size charge corrections, 12 runs: 2 to 3 s each on 4 vCPUs (AMD EPYC), summing to 29 s.", "Its runs, timed or not, include those on the perfect crystal, and the semilocal search for the defect's structures."]}}